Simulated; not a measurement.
{"formula": "NiCO4", "space_group": "P2_1", "property": "band gap and magnetic moments under pressure", "method": {"name": "r²SCAN+U (U = 2.4 eV on Ni), from cells of slightly less and more volume with the shape and atoms relaxed, at 0 K", "program": "dft", "known_error": "In our tests of r²SCAN on nine mostly stiff crystals without moments, the gap's dE/d ln V was on average 1.0 eV from the measured one and its dE/dP 7 meV per GPa, though a soft crystal's error per GPa can be many times that, and those tests say nothing of a magnet's slopes."}, "notes": ["The remaining notes are on the crystal's structure and ground state.", "In our tests on oxides, the gap in r²SCAN with a U missed measured ones by 0.5 eV on average, and was about as often too wide as too narrow.", "r²SCAN+U can choose the wrong magnetic order, or give one to a crystal that really has none."], "caution": "Some of these results are doubtful; see the notes after them.", "structure": {"cell": {"a": 3.093, "b": 8.851, "c": 9.189, "beta": 90.71}, "sites": [["Ni", "2a", 0.109, 0, 0.3778], ["Ni", "2a", 0.1116, 0.8595, 0.8722], ["C", "2a", 0.3029, 0.3209, 0.4055], ["C", "2a", 0.3064, 0.5303, 0.9024], ["O", "2a", 0.0515, 0.7164, 0.2334], ["O", "2a", 0.1187, 0.2068, 0.4572], ["O", "2a", 0.1302, 0.6488, 0.946], ["O", "2a", 0.1356, 0.0982, 0.7537], ["O", "2a", 0.3783, 0.4195, 0.9931], ["O", "2a", 0.3791, 0.4373, 0.4884], ["O", "2a", 0.3902, 0.3306, 0.268], ["O", "2a", 0.391, 0.5068, 0.7654]], "relaxed_in": "r²SCAN+U (U = 2.4 eV on Ni)", "starting_structure": "a calculated one from the Alexandria database"}, "values": {"gap_slope_with_pressure_meV_per_GPa": -23.9, "gap_slope_with_log_volume_eV": 1.73, "least_direct_gap_slope_with_log_volume_eV": null, "log_moment_slope_with_log_volume": 0.06, "hydrostatic_bulk_modulus_GPa": 72.4}, "ground_state": {"method": "r²SCAN+U", "program": "dft", "energy_above_hull_meV_per_atom": 106, "band_gap_eV": 1.95, "magnetic_order": "ferrimagnetic"}, "notes_on_the_results": {"notes": ["With 2% less and more volume (steps of 0.02 in ln V), and the shape and atoms relaxed, in the same magnetic order, the pressure changes by +1.49 and −1.41 GPa, which is a bulk modulus of 72.4 GPa. Each 1% of volume changes a by 0.28%, b by 0.58% and c by 0.14%, and the angles too.", "The r²SCAN+U gap changes by −31 meV when squeezed and by +38 meV when stretched, so dE/d ln V is 1.73 eV and dE/dP is −23.9 meV per GPa.", "The least direct gap changes by −13 meV when squeezed and by +29 meV when stretched. Those make no single slope. The squeezed side alone gives a dE/d ln V of 0.66 eV and the stretched side 1.44, and neither counts as a result.", "The integral of the spin density's size, which is 0.50 μB per atom, changes by −0.12% when squeezed and by +0.11% when stretched, so d ln m/d ln V is 0.06. The net moment doesn't change.", "The remaining notes are on the crystal's structure and ground state.", "The crystal's relaxation began in space group P2_1/c with 24 atoms in the primitive cell, and didn't keep that symmetry.", "The crystal holds O₂ or O₃ units that are hardly reduced. They gain from oxygen's fitted energy without having reacted, so it looks more stable than it is."]}, "run_times": {"this_property": ["r²SCAN+U relaxation in a fixed cell, 7 runs (24 atoms, 144 k-points, spin-polarised): from 50 s (1 step) to 2.3 min (7 steps) on 16 vCPUs (AMD EPYC), summing to 14 min.", "r²SCAN+U single point with band energies, 3 runs (24 atoms, 144 k-points, bands at 57 k-points, spin-polarised): 46 to 52 s each on 16 vCPUs (AMD EPYC), summing to 2.4 min.", "Together these used 4.3 vCPU-hours."]}}